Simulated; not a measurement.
{"property": "core-level binding energies and their shifts (XPS)", "surface": "bare Al(111)", "species": "What this step leaves on the surface.", "step": "Further dissociation, on bare Al(111): first SiH₂Cl₂ dissociates at its bond to Cl; and in this step the fragment gives Cl to the face", "equation": "SiH₂Cl* → SiH₂* + Cl*", "notation": "A star marks what is bound to the surface.", "molecules": ["SiH₂Cl₂, dichlorosilane (DCS)"], "structure_from": "r²SCAN+rVV10 in our DFT code relaxed it, after a search with a learned potential. In that functional the step's energy is +0.13 eV, where a negative one is downhill. That doesn't show that the step occurs, and the product may have lower forms.", "series": ["Core levels after a step on several surfaces: first SiH₂Cl₂ dissociates at its bond to Cl; and in this step the fragment gives Cl to the face, changing the surface", "Core levels after a step on bare Al(111): SiH₂Cl₂ loses one Cl after another, the first as it arrives from the gas, changing the number of ligands already lost"], "slab": "The slab was cut from the bulk crystal, with 4 atomic layers. The lowest 2 are held at the bulk's places. Here its cell has 64 Al, Si, 2 H and 2 Cl in all, on 1.10 nm², which makes 0.91 of the added species per nm².", "definition": "A binding energy is the energy that takes one electron out of that atom's core shell, with the other electrons relaxed and the nuclei held, as in the main line of an X-ray photoelectron spectrum (XPS). It counts from the Fermi level. For a shift from a gas, the clean face's work function is added. A shift is this line less the other, so that a positive one is a higher binding energy. Its initial-state part is the change in the depth of the shell's Kohn–Sham level without a hole, and its final-state part is the rest, which is negative where the hole is better screened. Satellites, multiplets and vibrations are left out.", "method": "Plane-wave PAW DFT in VASP 6.6.1, in r²SCAN, RPBE and PBEsol, all on that one structure, with a cutoff of 450 eV, real-space projectors, Gaussian smearing of 0.15 eV, a Γ-centred 3×3 mesh, and the Coulomb kernel cut off across the vacuum. The PAW files are Al_GW, Si_GW, H and Cl_GW. Each energy is the difference of two self-consistent total energies, with and without the hole (ΔSCF). The hole is spherical and has no spin, and the rest of the core is frozen. The runs have no spin. The electron goes to the Fermi level. Our own classical correction, for a charge and its mirror image with the calculated dipole, takes out the repulsion of the hole's periodic images. Charges are Bader's, from critic2, and count the hole's own. They're only a rough guide to a shift, since a hole makes its atom's basin swell, and the border between two atoms of one element moves easily. So a species' gain of Bader electrons overstates what the hole draws from the slab, most of all where its atom is bonded to the surface. A bond here is a distance within about 0.4 Å of the sum of two covalent radii. For H that is 0.3 Å, so a line's fragment may be named without an H that bridges to the surface.", "scale": "The calculation gives only differences, so each functional is made to match one measured line of each element, which no shift depends on: Si 2p3/2 at 107.1 eV in SiH4 gas (our estimate from the 107.3 eV that Ozaki et al., 2016 give for Si 2p, which we take for the doublet's centre); Cl 2p3/2 at 207.39 eV in HCl gas (as given by Beach, 1985); Al 2p3/2 at 72.7 eV from the Fermi level in aluminium (as given by Preobrajenski et al., 2021).", "known_errors": "Our lab check was on faces of metals, clean and with atoms or small molecules. r²SCAN missed 19 measured shifts of the substrate's own top atoms by 0.07 eV on average, or 20% of their mean size (RPBE by 0.06 eV and PBEsol by 0.06 eV), and by 0.1 at most, and had the right sign in 15 of the 15 of 0.2 eV or more. It missed 34 binding energies by 0.20 eV on average, or 0.05% (RPBE by 0.26 eV and PBEsol by 0.27 eV), and by 0.7 at most. In a change of those from one species or surface to another it missed by 0.29 eV, or 23% of the changes' mean size. That met our own marks. It had no case like this one, with such a species on this sort of substrate, so these values' errors may be larger. On the molecules by which we chose the PAW files, r²SCAN's shifts differed on average from those of all-electron PySCF, whose whole core relaxes, by 0.18 eV for Si (7%; 6 molecules; 0.11 eV in the final-state part alone), 0.09 eV for Cl (3%; 7 molecules; 0.03 eV in the final-state part alone) and 0.15 eV for Al (6%; 6 molecules; 0.09 eV in the final-state part alone). In tests on Al, Cu or Ru, a line moved by 0.02 eV on average and 0.07 at most with the holes twice as far apart, at the same coverage (6 holes, in PBEsol); by 0.01 eV on average and 0.02 at most with a finer k-mesh (6 holes, in PBEsol); by 0.04 eV on average and 0.14 at most with a cutoff of 600 eV and exact projectors (6 holes, in r²SCAN). At the top of a tall species the holes' distance moved one by 0.11 eV. No thicker slab of a metal was tested. No shift of a surface species from a free molecule was checked against measurements, and such a one also has the error of the face's vacuum level. The lines are for this coverage, and include the field of the species in the other cells. In three PBEsol tests outside metals, a quarter of the coverage moved a line by 0.14 to 0.37 eV, or 14 to 27% of the species' change to the vacuum level. A line also depends on its structure: bonds 0.02 Å shorter moved one molecule's Hf 4f by 0.22 eV.", "substrate": {"about": "Its own lines are of a hole in a supercell of 64 atoms of the bulk crystal, at the slab's calculated lattice. The scales' crystals have lattices of their own, so even a pure metal's line can differ a little from the one that sets its scale.", "binding_energy_eV": {"Al 2p3/2": {"r²SCAN": 72.65, "RPBE": 72.64, "PBEsol": 72.64}}, "clean_face's_work_function_eV": {"r²SCAN": 4.07, "RPBE": 3.97, "PBEsol": 4.1}, "work_function_with_the_species_in_r²SCAN_eV": 4.81}, "lines": [{"line": "Si 2p3/2", "atom": "Si1", "which_is": "Si in SiH2, bonded to 2 H, and to 3 Al of the surface", "atoms_like_it_with_itself": 1, "bond_lengths_ang": {"H": [1.49, 1.57], "surface Al": [2.47, 2.47, 2.71]}, "height_over_the_clean_face's_outermost_heavy_atom_ang": 1.9, "binding_energy_eV": {"r²SCAN": 99.23, "RPBE": 99.32, "PBEsol": 99.41}, "shifts": [{"from": "free SiH2Cl2's Si bonded to 2 H and 2 Cl", "eV": {"r²SCAN": -5.54, "RPBE": -5.41, "PBEsol": -5.22}, "initial-state_part_in_r²SCAN_eV": -1.78, "final-state_part_in_r²SCAN_eV": -3.76}], "in_r²SCAN": {"bader_charge_without_and_with_the_hole_e": [0.21, -0.29], "species'_gain_of_bader_electrons_with_the_hole": 0.85, "correction_for_the_hole's_images_already_included_eV": 0.0}}, {"line": "Cl 2p3/2", "atom": "Cl2", "which_is": "Cl, bonded to Al of the surface", "atoms_like_it_with_itself": 2, "bond_lengths_ang": {"surface Al": [2.19]}, "height_over_the_clean_face's_outermost_heavy_atom_ang": 2.5, "binding_energy_eV": {"r²SCAN": 198.08, "RPBE": 198.11, "PBEsol": 198.17}, "shifts": [{"from": "free SiH2Cl2's Cl bonded to Si", "eV": {"r²SCAN": -4.31, "RPBE": -4.31, "PBEsol": -4.19}, "initial-state_part_in_r²SCAN_eV": -1.46, "final-state_part_in_r²SCAN_eV": -2.85}], "in_r²SCAN": {"bader_charge_without_and_with_the_hole_e": [-0.82, -0.1], "species'_gain_of_bader_electrons_with_the_hole": 0.42, "range_of_the_like_atoms'_initial-state_shifts_from_this_one_eV": [0.0, 0.12], "correction_for_the_hole's_images_already_included_eV": -0.03}}, {"line": "Al 2p3/2", "atom": "Al3", "which_is": "surface Al bonded to 9 Al, and to Cl of the species", "atoms_like_it_with_itself": 1, "bond_lengths_ang": {"Al": "2.78 to 3.01", "species Cl": [2.21]}, "height_over_the_clean_face's_outermost_heavy_atom_ang": 0.2, "binding_energy_eV": {"r²SCAN": 73.01, "RPBE": 73.03, "PBEsol": 73.02}, "shifts": [{"from": "the substrate's own line", "eV": {"r²SCAN": 0.36, "RPBE": 0.39, "PBEsol": 0.38}, "initial-state_part_in_r²SCAN_eV": 0.29, "final-state_part_in_r²SCAN_eV": 0.07}], "in_r²SCAN": {"bader_charge_without_and_with_the_hole_e": [0.75, -0.47], "correction_for_the_hole's_images_already_included_eV": 0.0}}, {"line": "Al 2p3/2", "atom": "Al4", "which_is": "surface Al bonded to 9 Al, and to Si of the species", "atoms_like_it_with_itself": 1, "bond_lengths_ang": {"Al": "2.76 to 2.96", "species Si": [2.71]}, "height_over_the_clean_face's_outermost_heavy_atom_ang": 0.0, "binding_energy_eV": {"r²SCAN": 72.89, "RPBE": 72.92, "PBEsol": 72.92}, "shifts": [{"from": "the substrate's own line", "eV": {"r²SCAN": 0.24, "RPBE": 0.27, "PBEsol": 0.27}, "initial-state_part_in_r²SCAN_eV": 0.26, "final-state_part_in_r²SCAN_eV": -0.02}], "in_r²SCAN": {"bader_charge_without_and_with_the_hole_e": [0.32, -1.02], "correction_for_the_hole's_images_already_included_eV": 0.0}}, {"line": "Al 2p3/2", "atom": "Al5", "which_is": "surface Al bonded to 6 Al, and to Cl of the species", "atoms_like_it_with_itself": 1, "bond_lengths_ang": {"Al": [2.77, 2.79, 2.85, 2.86, 2.87, 2.92], "species Cl": [2.19]}, "height_over_the_clean_face's_outermost_heavy_atom_ang": 0.3, "binding_energy_eV": {"r²SCAN": 72.98, "RPBE": 73.0, "PBEsol": 73.0}, "shifts": [{"from": "the substrate's own line", "eV": {"r²SCAN": 0.33, "RPBE": 0.36, "PBEsol": 0.35}, "initial-state_part_in_r²SCAN_eV": 0.25, "final-state_part_in_r²SCAN_eV": 0.08}], "in_r²SCAN": {"bader_charge_without_and_with_the_hole_e": [0.79, -0.48], "correction_for_the_hole's_images_already_included_eV": 0.0}}, {"line": "Al 2p3/2", "atom": "Al6", "which_is": "surface Al bonded to 8 Al, and to Si of the species", "atoms_like_it_with_itself": 2, "bond_lengths_ang": {"Al": "2.71 to 2.96", "species Si": [2.47]}, "height_over_the_clean_face's_outermost_heavy_atom_ang": 0.1, "binding_energy_eV": {"r²SCAN": 72.52, "RPBE": 72.57, "PBEsol": 72.59}, "shifts": [{"from": "the substrate's own line", "eV": {"r²SCAN": -0.13, "RPBE": -0.08, "PBEsol": -0.06}, "initial-state_part_in_r²SCAN_eV": -0.16, "final-state_part_in_r²SCAN_eV": 0.03}], "in_r²SCAN": {"bader_charge_without_and_with_the_hole_e": [0.49, -1.23], "correction_for_the_hole's_images_already_included_eV": 0.0}}], "agreement_of_the_functionals": {"shifts_whose_sign_they_agree_on": 5, "shifts_whose_sign_they_disagree_on": 0, "other_shifts_within_0.1_eV_of_zero_in_one_or_more": 1, "their_mean_span": "0.10 eV, or 6% of the shifts' mean size"}, "clean_face's_top_atoms'_binding_energies_in_r²SCAN_eV": ["Al bonded to 9 Al, 0.0 Å deep: 72.58", "Al bonded to 12 Al, 2.3 Å deep: 72.63"], "structure": {"about": "In Å, with z along the outward normal. The atoms with lines are numbered, and the rest of the species and the slab's nearest atoms follow.", "cell_ang": [[11.281, 0.0, 0.0], [-5.641, 9.77, 0.0], [0.0, 0.0, 21.0]], "atoms": ["Si1 0.00 0.00 0.00", "Cl2 -3.19 1.56 0.62", "Al3 2.66 1.54 -1.63", "Al4 -1.68 -0.98 -1.89", "Al5 -3.12 1.54 -1.58", "Al6 1.28 -1.06 -1.82", "H -1.34 -0.82 -0.03", "H 0.18 0.17 1.47", "Cl 2.76 1.54 0.57", "Al -0.27 1.62 -1.85", "Al 2.62 -3.42 -1.90", "Al 4.04 -0.96 -1.93", "Al -3.03 -3.39 -1.92", "Al -4.45 -0.94 -1.94", "Al -5.86 1.48 -1.98", "Al -0.22 -0.13 -4.12", "Al 4.01 3.96 -1.96", "Al -4.46 3.96 -1.95", "Al -0.22 -3.43 -1.96", "Al -3.04 -0.10 -4.20", "Al 1.19 -2.57 -4.21", "Al 2.57 -0.10 -4.15", "Al -1.63 -2.56 -4.23", "Al 1.20 3.98 -1.93", "Al -1.65 3.98 -1.92", "Al -7.31 2.30 -4.20", "Al 1.20 2.29 -4.15", "Al -4.43 2.30 -4.20", "Al -1.66 2.30 -4.17"]}, "run_times": ["the ground state of a slab in VASP, in PBEsol and then RPBE and then r²SCAN (69 atoms): 589 s on 16 vCPUs (AMD EPYC).", "a core hole of a slab in VASP, in PBEsol and then RPBE and then r²SCAN, 6 runs (69 atoms): 313 to 548 s each on 16 vCPUs (Intel Xeon)."]}